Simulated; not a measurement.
{"formula": "RhAu5", "space_group": "Amm2", "property": "relaxed structure and formation energy", "method": {"name": "r²SCAN", "program": "our DFT code", "known_error": "On alloys and other crystals with few anions or none in our tests, it missed measured formation enthalpies by 0.05 eV per atom and volumes by 1.5% on average. Its competing phases and elements may have used any of our builds. Put on one zero, their energies agreed within 0.13 meV per atom in nine of ten, but about one magnetic run in fifty ended in another state."}, "notes": ["A learned potential took the relaxation's first steps, and DFT finished it. No distortion of lower symmetry was looked for, except any that an order of spins or orbitals brings, so the crystal may be unstable against one.", "The values with spin–orbit coupling rest on a further run, with no atom moved and the spins started along c. All the others leave it out. In our tests on six compounds, our DFT code and VASP differed by 0.01 eV per atom on average in the coupling's effect on the formation energy.", "The hull is built from a list of measured and predicted phases of these elements, in the same method. Most of those were relaxed by a learned potential and then loosely by DFT, which in a few left the potential's cell as it was.", "In our tests the cohesive energies of 22 transition metals missed by 0.4 eV per atom on average, and a compound carries its elements' errors in proportion.", "The states at the Fermi level are averaged over about 0.1 eV.", "A label such as Au1 counts that element's sites, in the structure's order.", "The formation energy is relative to fcc Rh and fcc Au.", "Our list of phases has no other structure of this formula, so none was compared.", "The magnetic orders were compared without spin–orbit coupling, which is strong on Rh, and can change which is lowest.", "r²SCAN can give a metal moments that are too large, or that the real one lacks, and can choose the wrong order."], "caution": "Some of these results are doubtful; see the notes after them.", "structure": {"cell": {"a": 4.813, "b": 2.825, "c": 14.961}, "sites": [["Rh", "2a", 0, 0, 0], ["Au", "2a", 0, 0, 0.3355], ["Au", "2a", 0, 0, 0.6619], ["Au", "2b", 0.5, 0, 0.2228], ["Au", "2b", 0.5, 0, 0.553], ["Au", "2b", 0.5, 0, 0.8902]], "relaxed_in": "r²SCAN", "before_relaxation": {"source": "a calculated one from the Alexandria database", "space_group": "Amm2", "cell": {"a": 4.84, "b": 2.875, "c": 15.029}, "sites": [["Rh", "2a", 0, 0, 0], ["Au", "2a", 0, 0, 0.3353], ["Au", "2a", 0, 0, 0.6618], ["Au", "2b", 0.5, 0, 0.2206], ["Au", "2b", 0.5, 0, 0.5507], ["Au", "2b", 0.5, 0, 0.8881]]}}, "values": {"formation_energy_eV_per_atom": 0.095, "energy_above_hull_meV_per_atom": 95, "cohesive_energy_eV_per_atom": 3.66, "band_gap_eV": 0.0, "states_at_fermi_level_per_eV_per_atom": 0.46, "unenhanced_sommerfeld_coefficient_mJ_per_K2_per_mol_of_atoms": 1.08, "density_g_per_cm3": 17.76, "volume_Å3_per_atom": 16.95, "magnetic_order": "antiferromagnetic", "kind_of_order_is_decided_in_this_method": false, "net_moment_μB_per_formula_unit": 0.0, "formation_energy_with_spin_orbit_eV_per_atom": 0.084, "band_gap_with_spin_orbit_eV": 0.0, "states_at_fermi_level_with_spin_orbit_per_eV_per_atom": 0.48, "dimensions_of_bonding": 3, "is_polar": true, "nearest_neighbours_Å": {"Rh–Au": 2.8, "Au–Au": 2.82}, "neighbours": {"Rh": "10 Au at 2.80 to 2.91 Å and 2 Rh at 2.82 Å [anticuboctahedron]", "Au1": "10 Au at 2.82 to 2.96 Å and 2 Rh at 2.84 Å [anticuboctahedron]", "Au2": "2 Rh at 2.80 Å and 10 Au at 2.82 to 2.96 Å [anticuboctahedron]", "Au3": "12 Au at 2.82 to 2.94 Å [anticuboctahedron]", "Au4": "8 Au (4 at 2.82 and 4 at 2.91 Å) and 4 Rh at 2.90 Å [anticuboctahedron]", "Au5": "10 Au (4 at 2.82, 2 at 2.88 and 4 at 2.91 Å) and 2 Rh at 2.91 Å [anticuboctahedron]"}, "lowest_mixture_of_other_formulas": [{"formula": "Au", "share_of_atoms": 0.833}, {"formula": "Rh", "share_of_atoms": 0.167}], "energy_above_that_mixture_meV_per_atom": 95}, "notes_on_the_results": {"notes": ["The magnetic order is undecided, since the lowest states are too close to rank with confidence."]}, "run_times": {"relaxation_and_ground_state": ["The learned potential PET-MAD, first guess at the structure, which DFT may not use (6 atoms): 8 s on 4 vCPUs (AMD EPYC).", "Our DFT code, r²SCAN single point, 10 runs: from 19 s (6 atoms, 135 k-points, spin-polarised) to 70 s (6 atoms, 900 k-points, spin-polarised) on 4 vCPUs (Intel Xeon), summing to 6.4 min.", "Our DFT code, r²SCAN single point, 3 runs (spin-polarised): from 29 s (6 atoms, 960 k-points) to 89 s (24 atoms, 96 k-points, light settings) on 16 vCPUs (Intel Xeon), summing to 2.9 min.", "Our DFT code, r²SCAN relaxation, 4 runs (spin-polarised, 5 steps): from 24 s (6 atoms, 360 k-points) to 77 s (6 atoms, 960 k-points) on 16 vCPUs (Intel Xeon), summing to 3.6 min.", "Our DFT code, r²SCAN single point, 3 runs (spin-polarised, light settings): from 47 s (12 atoms, 168 k-points) to 5.9 min (24 atoms, 84 k-points) on 16 vCPUs (Intel Xeon), summing to 7.8 min.", "Our DFT code, r²SCAN single point with band energies (12 atoms, 480 k-points, bands at 215 k-points, spin-polarised): 2.0 min on 16 vCPUs (Intel Xeon).", "Our DFT code, r²SCAN single point with density of states (12 atoms, 80 k-points, 640-point k-mesh for the density of states, spin-polarised): 36 s on 16 vCPUs (Intel Xeon).", "Our DFT code, r²SCAN+SOC single point with density of states (12 atoms, 80 k-points, 640-point k-mesh for the density of states): 77 s on 16 vCPUs (Intel Xeon).", "Together these used 5.3 vCPU-hours."]}}